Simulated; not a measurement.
{"formula": "Ba2Au6SiBi", "space_group": "R-3m", "property": "plasma frequency and Fermi velocity", "method": {"name": "r²SCAN", "program": "The DFT code and BoltzTraP2 26.3.1", "known_error": "In our tests on 28 metals, its plasma frequencies missed the measured ones by 13% in the median and were mostly too high, most of all in the magnets Fe and FeSn, at 1.7 and 2.6 times the measured."}, "notes": ["BoltzTraP2 interpolated the bands from 132 irreducible k-points. The sums over the Fermi surface are at 300 K, without spin–orbit coupling. The plasma frequency is Drude's, unscreened. All electrons are taken to have one mean free path λ, which isn't calculated. Correlations that make electrons heavier are left out."], "structure": {"cell": {"a": 6.685, "c": 39.557}, "sites": [["Ba", "6c", 0, 0, 0.1119], ["Ba", "6c", 0, 0, 0.2777], ["Au", "18h", 0.1374, 0.8626, 0.1918], ["Au", "18h", 0.1412, 0.8588, 0.642], ["Si", "3a", 0, 0, 0], ["Si", "3b", 0, 0, 0.5], ["Bi", "6c", 0, 0, 0.4215]], "relaxed_in": "r²SCAN", "starting_structure": "a calculated one from the Alexandria database"}, "values": {"plasma_frequency_eV": 3.12, "rms_fermi_velocity_1e5_m_per_s": 5.99, "resistivity_times_mean_free_path_1e-16_ohm_m2": 32.1, "lowest_plasma_frequency_eV": 2.45, "highest_plasma_frequency_eV": 3.41, "resistivity_times_mean_free_path_along_best_axis_1e-16_ohm_m2": 27.2, "resistivity_times_mean_free_path_along_worst_axis_1e-16_ohm_m2": 49.8}, "ground_state": {"method": "r²SCAN", "program": "dft", "energy_above_hull_meV_per_atom": 43, "magnetic_order": "none"}, "notes_on_the_results": {"notes": ["The plasma frequency is 3.41 eV in the ab plane and 2.45 along c, with a root mean square of 3.12. On their own k-mesh, these sums have 0.27 states per eV and atom at the Fermi level.", "The resistivity times λ is 27.2 × 10⁻¹⁶ Ω m² in the ab plane and 49.8 along c, with a harmonic mean of 32.1."]}, "run_times": {"this_property": ["r²SCAN single point with band energies, 5 runs (20 atoms, 100 k-points): from 24 s (bands at 28 k-points) to 3.3 min (bands at 320 k-points) on 16 vCPUs (Intel Xeon), summing to 8.3 min.", "BoltzTraP2, band interpolation and Boltzmann transport, 3 runs (20 atoms, 7 bands): from 4 s (28 irreducible k-points) to 5 s (50 irreducible k-points) on 4 vCPUs (AMD EPYC), summing to 13 s.", "Together these used 2.2 vCPU-hours."]}}